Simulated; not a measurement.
{"formula": "RbSr(CO3)F", "space_group": "P-6m2", "property": "piezoelectric response", "method": {"name": "r²SCAN, from the Berry phases and stresses of strained cells, the Born charges and the vibrations at Γ, at 0 K", "program": "dft", "known_error": "In our tests of r²SCAN on three crystals like wurtzite, d₃₃ was 2 to 20% from the measured one, and a soft crystal's coefficients, or those whose electrons' and atoms' parts largely cancel, can be much further off."}, "notes": ["The coefficients are the independent ones of one domain, in Voigt's notation, with x along a and y in the plane of a and b. e is for a held strain, and d for a free crystal. Both change sign in the inverted crystal.", "The remaining notes are on the crystal's structure and ground state.", "The gap in r²SCAN is typically 20 to 30% too narrow, by our tests."], "caution": "Some of these results are doubtful; see the notes after them.", "values": {"largest_longitudinal_e_C_per_m2": 0.06, "largest_longitudinal_d_pC_per_N": 1.0, "largest_shear_d_pC_per_N": 2.1, "size_of_hydrostatic_d_pC_per_N": 0.0, "largest_longitudinal_g_mV_m_per_N": 15.3, "largest_thickness_coupling_k2_percent": 0.1, "largest_shear_thickness_coupling_k2_percent": 0.2, "largest_clamped_film_e31f_C_per_m2": 0.08, "largest_harvesting_figure_GPa": 0.1, "e_C_per_m2": {"e22": -0.06}, "d_pC_per_N": {"d22": -1.0}, "elastic_constants_GPa": {"C11": 91.8, "C12": 34.4, "C13": 23.6, "C33": 101, "C44": 16.6}}, "structure": {"cell": {"a": 5.291, "c": 4.794}, "sites": [["Rb", "1a", 0, 0, 0], ["Sr", "1d", "1/3", "2/3", 0.5], ["C", "1f", "2/3", "1/3", 0.5], ["O", "3k", 0.8073, 0.1927, 0.5], ["F", "1c", "1/3", "2/3", 0]], "relaxed_in": "r²SCAN", "starting_structure": "a measured one from the Crystallography Open Database"}, "ground_state": {"method": "r²SCAN", "program": "dft", "energy_above_hull_meV_per_atom": 0, "magnetic_order": "none"}, "notes_on_the_results": {"notes": ["The longitudinal e is largest in size along the lattice's [1 −1 0], at −0.06 C/m². Of that, −0.26 comes from the electrons with the atoms held, and +0.20 from the atoms' shifts, to which the vibration at 191 cm⁻¹ (50% O, 38% Sr and 12% C, by kinetic energy) gives +0.21.", "A plate's most nearly longitudinal thickness vibration has a coupling k² of up to 0.1%, with the plate's normal along the lattice's [1 −1 0]. Along it, the static permittivity with the cell held is 7.7, and the stiffness against stretching is 92 GPa. A shear thickness vibration's k² is up to 0.2%, with the normal along a. Its motion is along (x, y, z) = (0.00, 1.00, 0.00), with an e of 0.06 C/m² in size and a stiffness at zero field of 28.7 GPa. The static permittivity along that normal is 7.7.", "In a film that its substrate holds in the plane, the transverse coefficient e₃₁,f, which is the charge on its faces for a stretch in the plane, is up to 0.08 C/m² in size, with the film's normal along the lattice's [1 −1 0]. With that normal, e₃₁,f is +0.08 C/m² for a stretch along (x, y, z) = (0.50, 0.87, 0.00), against +0.02 for one across that. Of the +0.08, +0.36 comes from the electrons with the atoms held, and −0.28 from the atoms' shifts, to which the vibration at 191 cm⁻¹ (50% O, 38% Sr and 12% C, by kinetic energy) gives −0.29. The harvesting figure e₃₁,f²/ε is up to 0.10 GPa, with the normal along the lattice's [1 −1 0], where the film's relative permittivity is 7.7.", "In size, the largest longitudinal d is 1.0 pC/N, along the lattice's [1 −1 0]. The largest voltage coefficient g of a plate with electrodes on its faces, which is d over the free crystal's permittivity, both along its normal, is 15.3 mV m/N, along the lattice's [1 −1 0]. The largest shear coefficient of any cut is 2.1 pC/N in size, with the field along a, and the shear in a plane that contains the field. The crystal isn't polar, so an equal pressure on all sides gives no polarisation.", "No total e here reaches 0.1 C/m², and two programs' values can differ by 0.02 C/m², so e and the figures that follow from it are rough."]}, "run_times": {"this_property": ["r²SCAN DFPT Γ-point phonons, permittivity and Born charges with their ground state (7 atoms, 5×5×5 k-mesh, further k-points of its own for the field's response): 26 s on 4 vCPUs (AMD EPYC).", "r²SCAN single point with Berry-phase polarisation, 5 runs (7 atoms, 150 k-points): 6 to 9 s each on 4 vCPUs (AMD EPYC), summing to 35 s.", "Together these used 4.1 vCPU-minutes."]}}